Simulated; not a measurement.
{"formula": "ZrCo", "space_group": "Pm-3m", "property": "relaxed structure and ground state", "method": {"name": "r²SCANh", "program": "dft", "in_general": "The crystal is relaxed with density functional theory in a plane-wave PAW code, using r²SCANh, a hybrid of r²SCAN with a tenth of exact exchange, with spin. DFT starts from a learned potential's guess (PET-MAD or PET-OMat) where that lies near the starting structure, and from the starting structure too where the guess goes far. A few collinear magnetic orders are tried wherever a moment survives, and the relaxation keeps the starting symmetry unless such an order lowers it. All this is at 0 K, for perfectly ordered crystals, without zero-point energy, spin–orbit coupling, a Hubbard U or long-range dispersion forces. Here r²SCAN relaxes each crystal first and searches its magnetic orders. r²SCANh then relaxes it again on a coarser k-mesh, and its energy is corrected to the usual mesh by the change that r²SCAN shows between the two. That leaves an error of about 2 meV per atom in an insulator, and up to 20 in a metal. Where both functionals give a crystal no moments and a gap of over 0.15 eV, and r²SCAN shows that the coarser mesh displaces its structure, that is corrected in the same way.", "caveats": ["In a magnetic alloy or element, r²SCANh has several states of the d orbitals, and one of lower symmetry may lie below this one. In our tests in HSE06 one did in four of eight such metals, by 0.04 to 0.21 eV per atom. Opposed spins can themselves lower the symmetry and reach such a state, so the difference between the two orders may be off by as much.", "The hcp Co that was compared keeps the crystal's symmetry. In our tests in HSE06, a state of its d orbitals with lower symmetry lay up to 0.11 eV per atom below that, though still above fcc Co."]}, "notes": ["In a magnetic alloy or element, r²SCANh has several states of the d orbitals, and one of lower symmetry may lie below this one. In our tests in HSE06 one did in four of eight such metals, by 0.04 to 0.21 eV per atom. Opposed spins can themselves lower the symmetry and reach such a state, so the difference between the two orders may be off by as much.", "r²SCANh began from r²SCAN's result, and ran on a coarser k-mesh. Its energy is corrected to the usual mesh by the change that r²SCAN shows between the two, which in a metal leaves it uncertain by 5 to 20 meV per atom.", "The hcp Co that was compared keeps the crystal's symmetry. In our tests in HSE06, a state of its d orbitals with lower symmetry lay up to 0.11 eV per atom below that, though still above fcc Co."], "structure": {"cell": {"a": 3.231}, "sites": [["Zr", "1a", 0, 0, 0], ["Co", "1b", 0.5, 0.5, 0.5]], "relaxed_in": "r²SCANh", "starting_structure": "a measured one from the Crystallography Open Database", "before_relaxation": {"space_group": "Pm-3m", "cell": {"a": 3.194}, "sites": [["Zr", "1a", 0, 0, 0], ["Co", "1b", 0.5, 0.5, 0.5]]}}, "values": {"volume_Å3_per_atom": 16.86, "density_g_per_cm3": 7.39, "formation_energy_eV_per_atom": -0.391, "band_gap_eV": 0.0, "magnetic_order": "ferromagnetic", "net_spin_moment_μB_per_formula_unit": 0.98, "largest_atomic_spin_moment_μB": 1.73}, "measured": ["Measured at an unlisted temperature: a = 3.194 Å (Vestnik Moskovskogo Universiteta, Khimiya 23, 35, 1968; COD 1524036). The relaxed volume is 3.5% larger."], "notes_on_the_results": {"notes": ["Relaxed ZrCo: space group Pm-3m, 2 atoms in the primitive cell, 16.86 Å³ per atom, 7.39 g/cm³", "Neighbours: Zr has 8 Co at 2.80 Å and 6 Zr at 3.23 Å. Co has 8 Zr at 2.80 Å and 6 Co at 3.23 Å.", "Formation energy: −0.391 eV per atom, from ω-Zr (space group P6/mmm; r²SCANh puts this form 13 meV per atom lower than hcp Zr) and ferromagnetic fcc Co (space group Fm-3m; r²SCANh puts this form 136 meV per atom lower than hcp Co).", "Magnetism: ferromagnetic, with a net moment of 0.98 μB per formula unit (μ₀M = 0.338 T). The moments within atomic spheres, whose radii are about 0.4 of each atom's shortest bond and so grow with it, are Zr −0.33, Co 1.73 μB. The opposed moments on Zr are too small to count in the order's name, and over 0.5 μB they would make it ferrimagnetic. r²SCAN searched the magnetic orders from six collinear starts, and its best with opposed spins was then relaxed in r²SCANh too. In r²SCANh that lies 30 meV per Co above parallel spins, give or take 40 on these k-meshes, which is too little to rank them. In r²SCAN itself, the best order with opposed spins lies 16.9 meV per Co above parallel spins.", "r²SCAN had relaxed the crystal to 16.53 Å³ per atom.", "Band gap (r²SCANh): none, so it is a metal."]}, "run_times": {"this_calculation": ["The learned potential PET-OMat, first guess at the structure, which DFT may not use (2 atoms): 5 s on 4 vCPUs (AMD EPYC).", "r²SCAN single point, 12 runs: from 2 s (2 atoms, 1,458 k-points, light settings) to 26 s (8 atoms, 676 k-points, spin-polarised) on 4 vCPUs (AMD EPYC), summing to 2.1 min.", "r²SCAN single point (8 atoms, 1,728 k-points, spin-polarised): 26 s on 16 vCPUs (Intel Xeon).", "r²SCAN relaxation, 2 runs (2 atoms, spin-polarised): 23 s (2,916 k-points, 5 steps) and 34 s (6,912 k-points, 4 steps) on 4 vCPUs (AMD EPYC).", "r²SCAN relaxation, 2 runs (spin-polarised): 45 s (8 atoms, 256 k-points, 7 steps) and 84 s (4 atoms, 3,150 k-points, 5 steps) on 16 vCPUs.", "r²SCANh single point, 4 runs (2 atoms, 12×12×12 k-mesh, spin-polarised): 54 s to 1.8 min each on 16 vCPUs, summing to 4.7 min.", "r²SCANh single point, 2 runs (8 atoms, 432 k-points, spin-polarised): 2.7 to 3.6 min each on 32 vCPUs.", "r²SCANh relaxation (2 atoms, 12×12×12 k-mesh, spin-polarised, 4 steps): 3.7 min on 16 vCPUs (AMD EPYC).", "r²SCANh relaxation (8 atoms, 432 k-points, spin-polarised, 6 steps): 15 min on 32 vCPUs (Intel Xeon).", "Together these used 14 vCPU-hours."]}}